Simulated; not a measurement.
{"formula": "Tl2Ba4Cu2HgO10", "space_group": "I4/mmm", "property": "magnetic moments under pressure", "method": {"name": "r²SCAN, from cells of slightly less and more volume with the shape and atoms relaxed, at 0 K", "program": "dft", "known_error": "In our tests of r²SCAN on three strongly magnetic metals, the net moment's fall with pressure was within 12% of the measured one in two of them, but three times too small in YFe₂, and in 29 crystals whose d ln m/d ln V was 1 or more, another meta-GGA found no magnetic order in half, and typically differed by a factor of two in the rest."}, "notes": ["The values leave out spin–orbit coupling.", "The remaining notes are on the crystal's structure and ground state.", "Without a U, r²SCAN can turn an insulating oxide or halide with moments into a metal.", "r²SCAN can give a metal moments that are too large, or that the real one lacks, and can choose the wrong order."], "caution": "Some of these results are doubtful; see the notes after them.", "structure": {"cell": {"a": 3.876, "c": 42.818}, "sites": [["Tl", "4e", 0, 0, 0.2237], ["Ba", "4e", 0, 0, 0.343], ["Ba", "4e", 0, 0, 0.4315], ["Cu", "4e", 0, 0, 0.1129], ["Hg", "2a", 0, 0, 0], ["O", "4e", 0, 0, 0.0461], ["O", "4e", 0, 0, 0.1772], ["O", "4e", 0, 0, 0.2713], ["O", "8g", 0, 0.5, 0.1126]], "relaxed_in": "r²SCAN", "starting_structure": "a calculated one from the Materials Project"}, "values": {"log_moment_slope_with_log_volume": null, "hydrostatic_bulk_modulus_GPa": 75.8}, "ground_state": {"method": "r²SCAN", "program": "dft", "energy_above_hull_meV_per_atom": 0, "magnetic_order": "antiferromagnetic"}, "notes_on_the_results": {"notes": ["With 2% less and more volume (steps of 0.02 in ln V), and the shape and atoms relaxed, in the same magnetic order, the pressure changes by +1.57 and −1.46 GPa, which is a bulk modulus of 75.8 GPa. Each 1% of volume changes a by 0.31% and c by 0.39%.", "The integral of the spin density's size, which is 0.07 μB per atom, changes by −3.04% when squeezed and by +1.68% when stretched. Those make no single slope, as where the spin state changes. The squeezed side alone gives a d ln m/d ln V of 1.52 and the stretched side 0.84, and neither counts as a result."]}, "run_times": {"this_property": ["r²SCAN relaxation in a fixed cell, 6 runs (38 atoms, 160 k-points, spin-polarised): from 70 s (2 steps) to 2.9 min (6 steps) on 16 vCPUs (AMD EPYC), summing to 14 min."]}}